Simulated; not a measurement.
{"formula": "Ag2ScGaSe4", "space_group": "I-4", "property": "electronic permittivity and Born charges", "method": {"name": "HSE06 perturbation theory, with the ions held, on the structure from r²SCAN+rVV10", "program": "dft", "known_error": "In our tests of HSE06 on 19 crystals without moments, the electronic permittivity was typically 2% from the measured one, and at worst 35% too low."}, "notes": ["The indices and the reflectance, at normal incidence, hold well below the gap and above the vibrations, and the polarisability is by Clausius and Mossotti's relation. A single permittivity is a mean over directions, and the single index and the reflectance follow from the mean electronic permittivity. The principal indices are listed lowest first, and the birefringence is their spread.", "Tensors have x along a and y in the plane of a and b, and a Born tensor is that of the atom at its site's listed position, with a row for each direction of the field. An element's sites are numbered in the structure's order.", "The structure's stability wasn't tested in HSE06.", "The remaining notes are on the crystal's structure and ground state.", "r²SCAN+rVV10 puts Cu's and Ag's filled d levels too high, so such a compound's gap is typically 0.6 to 1.1 eV too narrow, and can close."], "structure": {"cell": {"a": 5.967, "c": 11.615}, "sites": [["Ag", "2a", 0, 0, 0], ["Ag", "2c", 0, 0.5, 0.25], ["Sc", "2b", 0, 0, 0.5], ["Ga", "2d", 0, 0.5, 0.75], ["Se", "8g", 0.2278, 0.263, 0.63]], "relaxed_in": "r²SCAN+rVV10", "starting_structure": "a calculated one from the Alexandria database"}, "values": {"electronic_permittivity": 6.3, "refractive_index": 2.51, "principal_refractive_indices": [2.503, 2.513, 2.513], "birefringence": 0.01, "reflectance_below_the_gap": 0.185, "electronic_polarisability_Å3_per_formula_unit": 31.5, "electronic_permittivity_tensor": [[6.32, 0, 0], [0, 6.32, 0], [0, 0, 6.26]], "born_charges_e": [{"site": "Ag1", "mean": 1.06, "tensor": [[1.08, -0.07, 0], [0.07, 1.08, 0], [0, 0, 1.03]]}, {"site": "Ag2", "mean": 1.11, "tensor": [[1.21, 0.06, 0], [-0.06, 1.21, 0], [0, 0, 0.92]]}, {"site": "Sc", "mean": 2.9, "tensor": [[2.77, -0.39, 0], [0.39, 2.77, 0], [0, 0, 3.17]]}, {"site": "Ga", "mean": 2.81, "tensor": [[2.68, 0.06, 0], [-0.06, 2.68, 0], [0, 0, 3.07]]}, {"site": "Se", "mean": -1.97, "tensor": [[-1.71, 0.02, -0.12], [-0.16, -2.16, -0.86], [-0.28, -0.78, -2.05]]}]}, "ground_state": {"method": "r²SCAN+rVV10", "program": "dft", "energy_above_hull_meV_per_atom": 101, "magnetic_order": "none"}, "run_times": {"this_property": ["HSE06 single point (8 atoms, 3×3×3 k-mesh): 36 s on 16 vCPUs (Intel Xeon).", "HSE06 DFPT permittivity and Born charges with their ground state (8 atoms, 3×3×3 k-mesh, further k-points of its own for the field's response): 2.5 min on 16 vCPUs (Intel Xeon).", "Together these used 50 vCPU-minutes."]}}